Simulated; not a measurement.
{"formula": "Ba3MgTiWO9", "space_group": "P6_3mc", "property": "band gap under pressure", "method": {"name": "r²SCAN, from cells of slightly less and more volume with the shape and atoms relaxed, at 0 K", "program": "dft", "known_error": "In our tests of r²SCAN on nine mostly stiff crystals without moments, the gap's dE/d ln V was on average 1.0 eV from the measured one and its dE/dP 7 meV per GPa, though a soft crystal's error per GPa can be many times that."}, "notes": ["The slopes leave out spin–orbit coupling, which can change them.", "The remaining notes are on the crystal's structure and ground state.", "In a wide-gap oxide of Ti, V, Nb, Ta, Mo or W, the gap in r²SCAN is typically 0 to 15% below the measured edge of absorption, by our tests."], "caution": "Some of these results are doubtful; see the notes after them.", "values": {"gap_slope_with_pressure_meV_per_GPa": -4.0, "gap_slope_with_log_volume_eV": 0.48, "least_direct_gap_slope_with_log_volume_eV": 0.48, "hydrostatic_bulk_modulus_GPa": 120}, "structure": {"cell": {"a": 5.801, "c": 14.18}, "sites": [["Ba", "2a", 0, 0, 0], ["Ba", "2b", "1/3", "2/3", 0.146], ["Ba", "2b", "1/3", "2/3", 0.8379], ["Mg", "2a", 0, 0, 0.243], ["Ti", "2b", "1/3", "2/3", 0.6019], ["W", "2b", "1/3", "2/3", 0.4003], ["O", "6c", 0.1711, 0.8289, 0.6611], ["O", "6c", 0.1737, 0.8263, 0.331], ["O", "6c", 0.4825, 0.5175, 0.4907]], "relaxed_in": "r²SCAN", "starting_structure": "a calculated one from the Materials Project"}, "ground_state": {"method": "r²SCAN", "program": "dft", "energy_above_hull_meV_per_atom": 10, "band_gap_eV": 3.33, "band_gap_with_spin_orbit_eV": 3.26, "magnetic_order": "none"}, "notes_on_the_results": {"notes": ["With 2% less and more volume (steps of 0.02 in ln V), and the shape and atoms relaxed, the pressure changes by +2.51 and −2.28 GPa, which is a bulk modulus of 120 GPa. Each 1% of volume changes a by 0.34% and c by 0.32%.", "The r²SCAN gap changes by −11 meV when squeezed and by +9 meV when stretched, so dE/d ln V is 0.48 eV and dE/dP is −4.0 meV per GPa.", "The gap stays direct, so the least direct gap has nearly the same slope.", "A slope of under 1 eV in the volume is within the method's error, so even its sign is unsure."]}, "run_times": {"this_property": ["r²SCAN relaxation in a fixed cell, 5 runs (30 atoms, 147 k-points): from 22 s (3 steps) to 38 s (7 steps) on 16 vCPUs (AMD EPYC), summing to 2.4 min.", "r²SCAN single point with band energies, 3 runs (30 atoms, 32 k-points, bands at 20 k-points): 12 to 16 s each on 16 vCPUs (AMD EPYC), summing to 40 s.", "Together these used 48 vCPU-minutes."]}}